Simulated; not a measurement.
{"material": "amorphous SiO₂/largely crystalline HfO₂ with an oxide layer of 50% Al and 50% Dy, at 3.6×10¹⁴ cations/cm²", "family": "thinner and thicker dipole layers between amorphous silica and largely crystalline hafnia", "design": {"dopant": "Al", "codopant": "Dy", "share": 50, "cations": 4}, "added_cations_1e14_per_cm2": {"Al": 1.81, "Dy": 1.81}, "method": "Learned potentials made this structure. NEP89 quenched the two films, and PET-MAD relaxed them, and then, with every mass set to 25 u, melted the middle of the stack at 5000 K, held it at 3200 K for 4.5 ps, cooled it to 1400 K in 9 ps and then to 100 K, and relaxed it. r²SCAN in our DFT code at 500 eV (PAW, Γ point, dipole correction) then relaxed it for up to 12 steps, towards 0.12 eV/Å. Atoms tagged 0 stayed where the potentials put them, and those tagged 2 moved as one body. The undoped stacks' and crystalline oxides' values were calculated beforehand in our DFT code, with the same PAW files. A threshold shift is the vacuum step of a blank, which is the same stack with a layer of HfO₂, less this stack's. The learned potential is poor for open 4f shells, so it melted Y in place of Dy, and only the DFT relaxation tells the two apart. There Dy is trivalent, with its 4f electrons held in the core, so their levels are left out of the gap. The blank's layer has as many cations as this one. What HSE06 adds to the blank is taken from a blank with eight. No cell was tested for whether bonds still join the silica to the hafnia.", "check_against_measurements": "At this dose the method failed its check. With La, Al and Y, mean shifts from the blank were 0.165 V off, where predicting no shift gives 0.166, though the three came out in the measured order. From the stack with no layer, which wasn't the check's zero, they were 0.05 V off. The measured values were interpolated or scaled from other doses, and the other elements and quantities are unchecked at this one. Measured with Al alone, in other stacks: +40 mV for each 10¹⁴/cm² (Suarez-Segovia et al., IEEE Electron Device Letters), and +0.12 V for 0.56 nm of its oxide (Zheng et al., IEEE Transactions on Electron Devices, 2022). Measured with Dy alone, in other stacks: about −0.25 V from a 1 nm cap, of which an unknown share reached the interface (Van Elshocht et al., Journal of Vacuum Science and Technology B 27, 209, 2009).", "limits": "There is no silicon channel, gate metal or fixed charge, and the layer was put at the interface by hand. The potentials have no explicit long-range electrostatics. PET-MAD's energies favour large dipoles more than r²SCAN's do, so it probably exaggerates differences between layers. The slab's free faces can set its gap. The melt's height is fixed by an assumed volume for each oxide, which the added thickness mostly repeats.", "note": "This is one small glass. Its step scatters from glass to glass by 0.6 to 1.2 V, depending on the layer, so only the mean of many is a prediction. A state's shares are as our DFT code divides it among the atoms, and another division would give other shares.", "caution": "Some of these results are doubtful; see the notes after them.", "zero_of_the_shifts": "The blank only adds HfO₂ to HfO₂, which should shift nothing, yet its vacuum step lies 0.21 ± 0.05 V from that of the stack with no layer, for an unknown cause. So the zero of these shifts is unsure by about that much, and those from the blank were mostly more negative than the measured ones. This layer's mean shift is negative from the blank and positive from the stack with no layer, so the calculation doesn't show which way it moves a threshold.", "threshold_shift_of_all_cells_V": {"mean": -0.112, "standard_error": 0.088, "cells": 124, "mean_from_the_stack_with_no_layer": 0.103}, "r2SCAN": {"vacuum_step_hafnia_less_silica_eV": -1.362, "slab_gap_eV": 4.408, "highest_filled_state_shares": {"O": 0.95, "Si": 0.0, "Hf": 0.03, "Al": 0.0, "Dy": 0.01}, "lowest_empty_state_shares": {"O": 0.42, "Si": 0.0, "Hf": 0.58, "Al": 0.0, "Dy": 0.0}, "threshold_shift_V": -0.476, "largest_force_left_eV_per_angstrom": 0.089, "dopants": {"Al": {"effective_coordination_number": 3.96, "oxygen_bond_angstrom": 1.761, "share_of_its_oxygens_on_Si": 0.25, "share_of_its_oxygens_on_Hf": 0.62}, "Dy": {"effective_coordination_number": 4.23, "oxygen_bond_angstrom": 2.245, "share_of_its_oxygens_on_Si": 0.25, "share_of_its_oxygens_on_Hf": 0.62}}, "Si_O_Si_bridges": 44, "oxygens_on_one_Si": 8, "O_O_bonds": 0}, "structure_from_the_learned_potentials": {"cell_angstrom": [10.5, 10.5, 28.0], "elements": "O Si Si O O Si Si O O Si O O O O O O Si Si O O O O O Si O O O O O Si O O Si Si Si O O O O O Si O Si O O Si O Si O O O O O O Si Si Si O Si O Si O O O O O Si Si Si O O O O O O O Hf O O Hf Hf O Hf O Hf O O Hf O O O Hf O O Hf O Hf O O Hf O O O O Hf O O O Hf Hf O O O Hf O Hf O Hf O O O Hf O Hf O Hf O O O Hf O O Hf O O Hf O Hf O O O Hf O O O Al O O Dy Al O Dy O O", "tags": "0111011010010010000011001111000001011000110100110100011000110100110110001221211212112121121222211112112222122112222121112112211212111221221121221111111111", "positions_angstrom": [[3.617, 1.126, 7.516], [8.693, 2.393, 16.559], [8.179, 1.154, 12.106], [8.123, 0.833, 10.488], [2.63, 7.328, 5.689], [0.052, 2.673, 11.134], [2.862, 1.608, 11.529], [6.095, 4.151, 5.926], [6.296, 4.332, 11.976], [1.507, 3.139, 6.312], [9.418, 0.23, 6.143], [2.023, 8.523, 10.053], [2.141, 4.634, 6.073], [0.182, 6.115, 6.135], [6.023, 2.616, 10.184], [10.441, 2.784, 5.979], [6.279, 2.517, 6.116], [1.749, 6.162, 6.465], [7.219, 9.412, 6.994], [8.988, 1.961, 8.066], [2.661, 0.024, 11.989], [9.406, 2.281, 12.236], [2.459, 2.173, 5.415], [8.832, 9.543, 7.095], [1.5, 2.439, 11.958], [4.405, 8.788, 10.996], [0.41, 6.46, 11.204], [2.405, 7.861, 12.449], [9.32, 8.074, 6.699], [2.61, 7.685, 8.785], [4.846, 8.746, 6.456], [6.202, 2.205, 7.715], [6.778, 5.261, 6.916], [6.932, 5.821, 11.959], [9.443, 6.507, 7.071], [0.061, 1.471, 10.03], [6.751, 1.849, 12.563], [1.699, 2.822, 7.907], [9.465, 6.393, 8.702], [7.808, 2.2, 5.664], [1.29, 6.642, 12.607], [5.88, 6.651, 11.042], [3.26, 8.761, 6.232], [8.351, 5.836, 11.131], [5.09, 1.649, 5.4], [9.194, 1.832, 6.441], [2.923, 1.53, 9.94], [2.846, 8.978, 11.389], [9.324, 9.931, 8.594], [10.245, 4.115, 10.404], [3.969, 6.852, 9.098], [2.619, 8.9, 7.71], [6.53, 4.688, 8.416], [8.799, 1.181, 17.728], [5.766, 2.84, 11.748], [3.077, 2.262, 8.543], [6.088, 8.315, 7.362], [6.265, 6.781, 6.872], [9.75, 5.721, 10.296], [4.191, 2.407, 12.079], [3.602, 1.123, 5.885], [4.979, 4.528, 14.135], [8.343, 5.433, 6.572], [1.749, 6.509, 8.073], [8.408, 10.394, 13.042], [0.427, 7.214, 13.836], [5.746, 3.326, 8.793], [9.222, 0.903, 9.291], [5.077, 7.617, 10.083], [5.972, 8.356, 8.995], [3.092, 10.142, 5.382], [4.138, 3.494, 8.643], [2.398, 9.493, 15.06], [0.18, 7.908, 20.594], [0.229, 9.66, 22.549], [10.17, 9.516, 15.177], [1.594, 9.658, 21.074], [5.451, 8.389, 14.641], [6.759, 10.22, 16.167], [6.843, 2.651, 21.093], [0.571, 7.95, 18.424], [5.432, 0.906, 20.604], [5.28, 2.91, 15.347], [3.758, 4.622, 18.122], [9.435, 4.402, 22.185], [4.544, 10.174, 17.525], [8.287, 9.656, 22.614], [0.012, 4.658, 18.439], [7.521, 7.312, 16.154], [7.955, 4.401, 20.806], [4.68, 2.368, 17.261], [6.843, 6.152, 21.092], [3.03, 9.656, 22.609], [8.289, 6.155, 22.614], [1.594, 2.657, 21.072], [9.403, 9.001, 18.064], [4.686, 8.491, 18.619], [1.458, 6.106, 19.003], [1.422, 1.28, 16.826], [6.846, 9.653, 21.088], [1.272, 9.802, 18.98], [6.685, 9.418, 18.863], [5.473, 2.651, 22.565], [5.428, 4.401, 20.606], [1.593, 6.158, 21.074], [2.709, 7.908, 20.79], [4.986, 7.185, 17.243], [7.958, 7.903, 20.801], [9.433, 7.904, 22.184], [5.764, 4.356, 18.376], [3.552, 6.221, 15.33], [5.429, 7.897, 20.606], [8.288, 2.651, 22.618], [9.435, 0.905, 22.183], [5.474, 6.15, 22.565], [4.38, 9.828, 15.459], [0.178, 4.407, 20.593], [6.388, 0.807, 17.754], [9.633, 2.058, 15.322], [9.131, 3.72, 17.382], [0.23, 2.657, 22.55], [2.632, 2.954, 17.241], [6.679, 2.653, 18.945], [4.176, 4.405, 22.187], [5.473, 9.654, 22.555], [2.856, 6.265, 17.218], [9.495, 6.415, 18.388], [2.712, 0.906, 20.788], [7.1, 2.299, 16.191], [4.177, 7.904, 22.187], [2.828, 8.01, 18.25], [6.045, 4.731, 16.434], [0.194, 0.855, 18.421], [2.708, 4.41, 20.79], [0.229, 6.155, 22.551], [7.909, 7.636, 18.041], [0.183, 0.911, 20.592], [4.178, 0.904, 22.185], [1.432, 4.576, 16.988], [1.173, 2.688, 18.9], [7.96, 0.904, 20.798], [5.777, 6.402, 15.181], [3.031, 2.657, 22.601], [3.031, 6.158, 22.606], [1.109, 7.348, 16.558], [3.221, 4.832, 14.26], [6.766, 6.098, 18.971], [3.07, 3.333, 15.301], [7.917, 9.125, 14.735], [0.986, 8.309, 15.085], [2.106, 5.294, 13.018], [0.712, 0.804, 14.75], [4.706, 1.089, 14.722], [6.988, 6.407, 13.471]]}, "structure_after_r2SCAN": {"cell_angstrom": [10.5, 10.5, 28.0], "elements": "O Si Si O O Si Si O O Si O O O O O O Si Si O O O O O Si O O O O O Si O O Si Si Si O O O O O Si O Si O O Si O Si O O O O O O Si Si Si O Si O Si O O O O O Si Si Si O O O O O O O Hf O O Hf Hf O Hf O Hf O O Hf O O O Hf O O Hf O Hf O O Hf O O O O Hf O O O Hf Hf O O O Hf O Hf O Hf O O O Hf O Hf O Hf O O O Hf O O Hf O O Hf O Hf O O O Hf O O O Al O O Dy Al O Dy O O", "tags": "0111011010010010000011001111000001011000110100110100011000110100110110001221211212112121121222211112112222122112222121112112211212111221221121221111111111", "positions_angstrom": [[3.617, 1.126, 7.516], [7.95, 2.488, 16.363], [8.188, 1.163, 12.058], [8.14, 0.836, 10.461], [2.63, 7.328, 5.689], [0.085, 2.707, 11.122], [2.892, 1.59, 11.53], [6.095, 4.151, 5.926], [6.373, 4.25, 12.234], [1.507, 3.139, 6.312], [9.418, 0.23, 6.143], [2.083, 8.558, 10.045], [2.141, 4.634, 6.073], [0.182, 6.115, 6.135], [6.096, 2.727, 10.21], [10.441, 2.784, 5.979], [6.279, 2.517, 6.116], [1.749, 6.162, 6.465], [7.219, 9.412, 6.994], [8.988, 1.961, 8.066], [2.768, 0.0, 11.96], [9.459, 2.246, 12.248], [2.459, 2.173, 5.415], [8.832, 9.543, 7.095], [1.528, 2.441, 11.919], [4.447, 8.641, 11.093], [0.255, 6.68, 11.004], [2.276, 7.866, 12.435], [9.32, 8.074, 6.699], [2.61, 7.685, 8.785], [4.846, 8.746, 6.456], [6.202, 2.205, 7.715], [6.778, 5.261, 6.916], [6.852, 5.794, 11.99], [9.443, 6.507, 7.071], [0.07, 1.504, 10.017], [6.727, 1.728, 12.502], [1.699, 2.822, 7.907], [9.465, 6.393, 8.702], [7.808, 2.2, 5.664], [0.978, 6.83, 12.468], [5.836, 6.419, 10.889], [3.26, 8.761, 6.232], [8.293, 5.8, 11.185], [5.09, 1.649, 5.4], [9.194, 1.832, 6.441], [2.938, 1.528, 9.938], [2.881, 8.94, 11.409], [9.324, 9.931, 8.594], [10.226, 4.157, 10.444], [3.969, 6.852, 9.098], [2.619, 8.9, 7.71], [6.53, 4.688, 8.416], [8.068, 1.28, 17.521], [5.792, 2.828, 11.771], [3.077, 2.262, 8.543], [6.088, 8.315, 7.362], [6.265, 6.781, 6.872], [9.656, 5.745, 10.273], [4.215, 2.426, 12.047], [3.602, 1.123, 5.885], [4.404, 4.722, 13.898], [8.343, 5.433, 6.572], [1.749, 6.509, 8.073], [8.526, 10.456, 13.041], [0.001, 7.504, 13.541], [5.746, 3.326, 8.793], [9.247, 0.907, 9.275], [5.094, 7.549, 10.069], [5.972, 8.356, 8.995], [3.092, 10.142, 5.382], [4.138, 3.494, 8.643], [1.763, 9.612, 14.862], [-0.602, 7.987, 20.362], [-0.553, 9.738, 22.317], [9.518, 9.521, 15.235], [0.812, 9.737, 20.842], [4.853, 8.461, 14.381], [6.128, 10.293, 15.928], [6.061, 2.73, 20.861], [-0.156, 8.024, 18.192], [4.65, 0.985, 20.372], [4.59, 3.056, 15.149], [3.028, 4.697, 17.904], [8.653, 4.481, 21.953], [3.845, 10.255, 17.227], [7.505, 9.734, 22.382], [-0.704, 4.725, 18.207], [6.889, 7.426, 16.001], [7.173, 4.48, 20.574], [3.957, 2.459, 17.047], [6.061, 6.231, 20.86], [2.248, 9.735, 22.376], [7.507, 6.234, 22.382], [0.812, 2.736, 20.839], [8.669, 9.104, 17.918], [3.972, 8.591, 18.36], [0.72, 6.178, 18.771], [0.652, 1.402, 16.553], [6.064, 9.732, 20.856], [0.563, 9.877, 18.738], [5.944, 9.526, 18.65], [4.691, 2.73, 22.333], [4.646, 4.48, 20.374], [0.811, 6.237, 20.842], [1.927, 7.987, 20.558], [4.352, 7.32, 16.998], [7.176, 7.982, 20.569], [8.651, 7.983, 21.952], [5.017, 4.423, 18.175], [2.912, 6.336, 15.15], [4.647, 7.976, 20.374], [7.506, 2.73, 22.386], [8.653, 0.984, 21.951], [4.692, 6.229, 22.333], [3.75, 9.916, 15.18], [-0.604, 4.486, 20.361], [5.666, 0.894, 17.504], [8.842, 2.156, 15.096], [8.395, 3.822, 17.161], [-0.552, 2.736, 22.318], [1.899, 3.013, 16.99], [5.931, 2.72, 18.724], [3.394, 4.484, 21.954], [4.691, 9.733, 22.323], [2.142, 6.324, 17.001], [8.772, 6.492, 18.18], [1.93, 0.984, 20.556], [6.359, 2.391, 16.007], [3.395, 7.983, 21.954], [2.13, 8.055, 18.035], [5.349, 4.831, 16.248], [-0.526, 0.913, 18.158], [1.926, 4.489, 20.558], [-0.553, 6.234, 22.319], [7.198, 7.726, 17.904], [-0.599, 0.99, 20.36], [3.396, 0.983, 21.953], [0.717, 4.641, 16.752], [0.439, 2.762, 18.669], [7.178, 0.983, 20.566], [5.179, 6.518, 14.988], [2.249, 2.736, 22.369], [2.249, 6.237, 22.374], [0.412, 7.374, 16.343], [2.654, 4.958, 14.075], [6.012, 6.176, 18.759], [2.471, 3.486, 15.094], [7.357, 9.136, 14.607], [0.393, 8.437, 14.949], [1.526, 5.362, 12.864], [-0.19, 0.832, 14.44], [4.099, 1.202, 14.527], [6.682, 6.572, 13.406]]}, "notes_on_the_results": {"known_limit": "Where our DFT code holds a lanthanide's 4f shell in the core, it uses pslibrary's PAW files with an added f projector. That projector was set by agreement with VASP, so a repeat in VASP isn't wholly independent. "}, "run_times": ["melt and quench of 2 cells with the learned potential PET-MAD, 64 runs (154 atoms): 1,965 to 4,939 s each on 4 vCPUs (AMD EPYC, Intel Xeon).", "r²SCAN relaxation in our DFT code, 126 runs (154 atoms): 100 to 594 s each on 16 vCPUs (AMD EPYC, Intel Xeon).", "HSE06 single point in our DFT code, 4 runs (154 atoms): 413 to 609 s each on 16 vCPUs (AMD EPYC)."]}